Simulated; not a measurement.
{"formula": "Fe12SiB5", "space_group": "Immm", "property": "relaxed structure and formation energy", "method": {"name": "r²SCAN", "program": "dft", "known_error": "On magnetic metals in our tests, it missed measured formation enthalpies by 0.08 eV per atom and volumes by 2% on average. Its competing phases and elements may have used one too. Put on one zero, their energies agreed within 0.13 meV per atom in nine of ten, but about one magnetic run in fifty ended in another state."}, "notes": ["A learned potential took the relaxation's first steps, and DFT finished it. No distortion of lower symmetry was looked for, except any that an order of spins or orbitals brings, so the crystal may be unstable against one.", "The hull is built from a list of measured and predicted phases of these elements, in the same method. Most of those were relaxed by a learned potential and then loosely by DFT, which in a few left the potential's cell as it was.", "In our tests the cohesive energies of 22 transition metals missed by 0.4 eV per atom on average, and a compound carries its elements' errors in proportion.", "The states at the Fermi level are averaged over about 0.1 eV.", "A label such as Fe1 counts that element's sites, in the structure's order.", "Our list of phases has no other structure of this formula, so none was compared.", "r²SCAN puts the magnetic metals Cr, Fe and Co too low in energy beside many of their compounds, so one that has been made can seem unstable, most of all where that element is among its competing phases. In our tests, the formation energies of CoSb, Co₂P, Zr₂Co, HfCo₂, FeGe, FeSi and Cr₃Si lay about 0.1 to 0.2 eV per atom above measured ones, but those of Pt's alloys with Cr or Fe (CrPt₃, FePt, FePt₃ and Fe₃Pt) lay about as far below.", "r²SCAN can give a metal moments that are too large, or that the real one lacks, and can choose the wrong order."], "values": {"formation_energy_eV_per_atom": -0.147, "energy_above_hull_meV_per_atom": 102, "cohesive_energy_eV_per_atom": 5.24, "band_gap_eV": 0.0, "states_at_fermi_level_per_eV_per_atom": 0.6, "unenhanced_sommerfeld_coefficient_mJ_per_K2_per_mol_of_atoms": 1.4, "density_g_per_cm3": 7.18, "volume_Å3_per_atom": 9.66, "magnetic_order": "ferromagnetic", "kind_of_order_is_decided_in_this_method": true, "net_moment_μB_per_formula_unit": 27.19, "dimensions_of_bonding": 3, "is_polar": false, "nearest_neighbours_Å": {"B–B": 1.82, "Fe–B": 2.08, "Fe–Si": 2.39}, "neighbours": {"Fe1": "3 B (1 at 2.17, 1 at 2.30 and 1 at 2.35 Å), 1 Si at 2.44 Å and 9 Fe at 2.46 to 2.80 Å", "Fe2": "3 B (1 at 2.08 and 2 at 2.11 Å), 1 Si at 2.39 Å and 10 Fe at 2.46 to 2.83 Å", "Fe3": "4 B (2 at 2.14, 1 at 2.18 and 1 at 2.20 Å), 10 Fe at 2.52 to 2.94 Å and 1 Si at 2.61 Å", "Si": "12 Fe (4 at 2.39, 4 at 2.44 and 4 at 2.61 Å) [icosahedron]", "B1": "8 Fe (4 at 2.20 and 4 at 2.35 Å) [BFe₈ cube]", "B2 and B3": "1 B at 1.82 to 1.89 Å and 8 Fe at 2.08 to 2.30 Å"}, "lowest_mixture_of_other_formulas": [{"formula": "Fe2B", "space_group": "I4/mcm", "share_of_atoms": 0.75, "formation_energy_eV_per_atom": -0.243, "structure_is_from": "the Materials Project"}, {"formula": "Fe6Si2B", "space_group": "P-62m", "share_of_atoms": 0.25, "formation_energy_eV_per_atom": -0.267, "structure_is_by_analogy": true}], "energy_above_that_mixture_meV_per_atom": 102}, "structure": {"cell": {"a": 6.544, "b": 6.84, "c": 7.772}, "sites": [["Fe", "8l", 0, 0.2047, 0.2579], ["Fe", "8m", 0.3009, 0, 0.1748], ["Fe", "8n", 0.2245, 0.316, 0], ["Si", "2a", 0, 0, 0], ["B", "2c", 0.5, 0.5, 0], ["B", "4h", 0, 0.362, 0.5], ["B", "4j", 0.5, 0, 0.3832]], "relaxed_in": "r²SCAN", "before_relaxation": {"source": "a calculated one from the Alexandria database", "space_group": "Immm", "cell": {"a": 6.595, "b": 6.818, "c": 7.524}, "sites": [["Fe", "8l", 0, 0.1948, 0.2654], ["Fe", "8m", 0.3005, 0, 0.1764], ["Fe", "8n", 0.2192, 0.3161, 0], ["Si", "2a", 0, 0, 0], ["B", "2c", 0.5, 0.5, 0], ["B", "4h", 0, 0.3616, 0.5], ["B", "4j", 0.5, 0, 0.3804]]}}, "notes_on_the_results": {"notes": ["The formation energy is relative to ferromagnetic bcc Fe, diamond Si and α-rhombohedral B."]}, "run_times": {"relaxation_and_ground_state": ["The learned potential PET-OMat, first guess at the structure, which DFT may not use (18 atoms): 13 s on 4 vCPUs (AMD EPYC).", "r²SCAN single point, 10 runs: from 10 s (18 atoms, 4×4×4 k-mesh, spin-polarised) to 2.5 min (36 atoms, 144 k-points, spin-polarised, light settings) on 4 vCPUs, summing to 12 min.", "r²SCAN single point, 16 runs (spin-polarised): from 11 s (18 atoms, 288 k-points, light settings) to 61 s (36 atoms, 250 k-points) on 16 vCPUs, summing to 7.4 min.", "r²SCAN single point (36 atoms, 144 k-points, spin-polarised, light settings): 4 s on one H100 GPU.", "r²SCAN relaxation, 3 runs (spin-polarised): from 33 s (18 atoms, 6×6×6 k-mesh, 11 steps) to 2.6 min (36 atoms, 120 k-points, 17 steps) on 16 vCPUs (AMD EPYC), summing to 4.4 min.", "r²SCAN relaxation (18 atoms, 6×6×6 k-mesh, spin-polarised, 8 steps): 6.2 min on 4 vCPUs (Intel Xeon Platinum 8259CL).", "r²SCAN single point, with its SCF unconverged (18 atoms, 288 k-points, spin-polarised, light settings): 8.3 min on 4 vCPUs (Intel Xeon 6975P-C).", "r²SCAN single point, with its SCF unconverged (36 atoms, 144 k-points, spin-polarised, light settings): 12 min on 16 vCPUs (AMD EPYC).", "r²SCAN single point, 2 runs (18 atoms, spin-polarised, light settings): 41 s (6×6×6 k-mesh) and 2.5 min (288 k-points) on 16 vCPUs.", "r²SCAN single point (36 atoms, 144 k-points, spin-polarised, light settings): 14 min on 32 vCPUs (Intel Xeon).", "r²SCAN relaxation (18 atoms, 6×6×6 k-mesh, spin-polarised, 12 steps): 12 min on 4 vCPUs (Intel Xeon 6975P-C).", "r²SCAN single point with band energies (18 atoms, 8×8×8 k-mesh, bands at 244 k-points, spin-polarised): 45 s on 16 vCPUs (AMD EPYC).", "Together these used 17 vCPU-hours and 4 s of an H100."]}}